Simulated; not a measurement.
{"formula": "RbSrCeCl6", "space_group": "P-31c", "property": "band gap", "method": {"name": "HSE06, without phonons or spin–orbit coupling", "program": "dft", "known_error": "We have no test on such magnets, and in our tests on 44 magnetic insulators of 3d metals HSE06 missed the measured gap by 0.7 eV on average."}, "notes": ["The remaining notes are on the crystal's structure and ground state.", "r²SCAN+U can choose the wrong magnetic order, or give one to a crystal that really has none."], "caution": "The crystal's structure or ground state is in some doubt; see the notes after the results.", "values": {"band_gap_eV": 4.86, "gap_type": "direct", "valence_top_at": "M", "conduction_bottom_at": "M", "least_direct_gap_eV": 4.86, "sizes_of_the_largest_moments_within_atomic_spheres_μB": {"Ce": 0.98}}, "structure": {"cell": {"a": 7.509, "c": 13.523}, "sites": [["Rb", "2b", 0, 0, 0], ["Sr", "2c", "1/3", "2/3", 0.25], ["Ce", "2d", "2/3", "1/3", 0.25], ["Cl", "12i", 0.0123, 0.3747, 0.6361]], "relaxed_in": "r²SCAN+U (U = 1 eV on Ce)", "starting_structure": "a calculated one from the Alexandria database"}, "ground_state": {"method": "r²SCAN+U", "program": "dft", "energy_above_hull_meV_per_atom": 49, "band_gap_eV": 2.17, "magnetic_order": "ferromagnetic", "kind_of_order_is_decided_in_this_method": false}, "notes_on_the_results": {"notes": ["Both edges belong to the majority spin.", "The remaining notes are on the crystal's structure and ground state.", "The magnetic order is undecided, since the lowest states are too close to rank with confidence. The spins lie 7.5 Å or more apart and hardly couple, so they would be paramagnetic at all but the lowest temperatures."]}, "run_times": {"this_property": ["HSE06 single point with band energies (18 atoms, 12 k-points, bands at 2 k-points, spin-polarised): 6.3 min on 16 vCPUs (Intel Xeon)."]}}